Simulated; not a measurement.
{"formula": "Pd5PtSb2", "space_group": "Pbam", "property": "relaxed structure and formation energy", "method": {"name": "r²SCAN", "program": "our DFT code", "known_error": "On compounds other than oxides and halides in our tests, it missed measured formation enthalpies by 0.06 eV per atom and volumes by 1.6% on average. Its competing phases and elements may have used any of our builds. Put on one zero, their energies agreed within 0.13 meV per atom in nine of ten, but about one magnetic run in fifty ended in another state."}, "notes": ["A learned potential took the relaxation's first steps, and DFT finished it. No distortion of lower symmetry was looked for, except any that an order of spins or orbitals brings, so the crystal may be unstable against one.", "The values with spin–orbit coupling rest on a further run, with no atom moved. All the others leave it out. In our tests on six compounds, our DFT code and VASP differed by 0.01 eV per atom on average in the coupling's effect on the formation energy.", "The hull is built from a list of measured and predicted phases of these elements, in the same method. Most of those were relaxed by a learned potential and then loosely by DFT, which in a few left the potential's cell as it was.", "In our tests the cohesive energies of 22 transition metals missed by 0.4 eV per atom on average, and a compound carries its elements' errors in proportion.", "The states at the Fermi level are averaged over about 0.1 eV.", "A label such as Pd1 counts that element's sites, in the structure's order.", "The formation energy is relative to fcc Pd (ferromagnetic in r²SCAN, unlike the real metal; the moments lower that metal by about 10 meV per Pd atom), fcc Pt and rhombohedral Sb.", "Our list of phases has no other structure of this formula, so none was compared."], "values": {"formation_energy_eV_per_atom": -0.32, "energy_above_hull_meV_per_atom": 83, "cohesive_energy_eV_per_atom": 4.23, "band_gap_eV": 0.0, "states_at_fermi_level_per_eV_per_atom": 0.81, "unenhanced_sommerfeld_coefficient_mJ_per_K2_per_mol_of_atoms": 1.91, "density_g_per_cm3": 12.35, "volume_Å3_per_atom": 16.32, "magnetic_order": "none", "formation_energy_with_spin_orbit_eV_per_atom": -0.308, "band_gap_with_spin_orbit_eV": 0.0, "states_at_fermi_level_with_spin_orbit_per_eV_per_atom": 0.79, "dimensions_of_bonding": 3, "is_polar": false, "nearest_neighbours_Å": {"Pd–Pd": 2.83, "Pt–Sb": 2.83}, "neighbours": {"Pd1": "6 Pd (4 at 2.84 and 2 at 2.85 Å), 2 Pt at 2.85 Å and 4 Sb at 2.85 Å [cuboctahedron]", "Pd2": "7 Pd (2 at 2.83, 2 at 2.84 and 3 at 2.85 Å), 1 Pt at 2.84 Å and 4 Sb (2 at 2.84 and 2 at 2.86 Å) [cuboctahedron]", "Pd3": "6 Pd (2 at 2.83 and 4 at 2.84 Å), 4 Sb (1 at 2.84, 2 at 2.85 and 1 at 2.86 Å) and 2 Pt at 2.87 Å [cuboctahedron]", "Pt": "4 Sb at 2.83 Å and 8 Pd (2 at 2.84, 2 at 2.85 and 4 at 2.87 Å) [cuboctahedron]", "Sb": "2 Pt at 2.83 Å and 10 Pd (3 at 2.84, 4 at 2.85 and 3 at 2.86 Å) [cuboctahedron]"}, "shortest_distances_of_other_pairs_Å": {"Sb–Sb": 3.98}, "lowest_mixture_of_other_formulas": [{"formula": "Pd8Sb3", "space_group": "R-3c", "share_of_atoms": 0.859, "formation_energy_eV_per_atom": -0.45, "structure_is_from": "the Materials Project"}, {"formula": "Pt", "share_of_atoms": 0.086}, {"formula": "Pt5Sb2", "space_group": "Cmcm", "share_of_atoms": 0.055, "formation_energy_eV_per_atom": -0.302, "structure_is_by_analogy": true}], "energy_above_that_mixture_meV_per_atom": 83}, "structure": {"cell": {"a": 5.692, "b": 11.382, "c": 4.029}, "sites": [["Pd", "2a", 0, 0, 0], ["Pd", "4g", -0.0009, 0.2506, 0], ["Pd", "4h", 0.246, 0.1265, 0.5], ["Pt", "2c", 0, 0.5, 0], ["Sb", "4h", 0.2461, 0.3757, 0.5]], "relaxed_in": "r²SCAN", "before_relaxation": {"source": "a calculated one from the Alexandria database", "space_group": "Pbam", "cell": {"a": 5.745, "b": 11.502, "c": 4.054}, "sites": [["Pd", "2a", 0, 0, 0], ["Pd", "4g", 0.0012, 0.2506, 0], ["Pd", "4h", 0.2486, 0.1257, 0.5], ["Pt", "2c", 0, 0.5, 0], ["Sb", "4h", 0.2487, 0.3751, 0.5]]}}, "notes_on_the_results": {"notes": ["No lower state came from starting with parallel or opposed spins."]}, "run_times": {"relaxation_and_ground_state": ["The learned potential PET-MAD, first guess at the structure, which DFT may not use (16 atoms): 11 s on 4 vCPUs (AMD EPYC).", "Our DFT code, r²SCAN single point, 2 runs (16 atoms): 29 s (150 k-points, light settings) and 40 s (32 k-points, spin-polarised) on 4 vCPUs (Intel Xeon).", "Our DFT code, r²SCAN single point, 17 runs (16 atoms): from 9 s to 51 s (both of those: 150 k-points, spin-polarised, light settings) on 16 vCPUs, summing to 7.0 min.", "Our DFT code, r²SCAN relaxation (16 atoms, 140 k-points, 5 steps): 16 s on 16 vCPUs (Intel Xeon).", "Our DFT code, r²SCAN single point with band energies (16 atoms, 180 k-points, bands at 170 k-points): 33 s on 16 vCPUs (Intel Xeon).", "Our DFT code, r²SCAN single point with density of states (16 atoms, 72 k-points, 576-point k-mesh for the density of states): 25 s on 16 vCPUs (Intel Xeon).", "Our DFT code, r²SCAN+SOC single point with density of states (16 atoms, 72 k-points, 576-point k-mesh for the density of states): 84 s on 16 vCPUs (Intel Xeon).", "Together these used 2.6 vCPU-hours."]}}